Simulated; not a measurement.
{"formula": "Sr2GaUO6", "space_group": "P2_1/c", "property": "Bader charges", "method": {"name": "r²SCAN+U (U = 1 eV on uranium), with Bader's analysis of the density", "program": "our DFT code", "known_error": "In our tests on over 100 crystals, our DFT code's and VASP's mean charges of an element differed by 0.01 e in the median, and by about 0.3 e at most, in perchlorates, where our DFT code's match a calculation with all the electrons."}, "notes": ["A Bader charge is not an oxidation state: in a salt it's usually smaller, and in an alloy it also counts how the atoms share the space.", "Our own script averages the atoms' charges, and gives any maximum of the density on a bond between two like atoms of a non-metal or metalloid to those atoms.", "The values leave out spin–orbit coupling.", "The remaining notes are on the crystal's structure and ground state.", "The ground state's moments on uranium are the spins alone, without the orbital moments that spin–orbit coupling brings. The real moments on uranium, and their order, may be quite different, or they may vanish.", "In our tests on UO₂, CeO₂ and CeF₃, the gap in r²SCAN+U was about 1 to 3 eV too narrow (against the measured gaps in Chen and Kaltsoyannis, J. Phys. Chem. C 126, 11426, 2022; Lukens et al., Chemical Science, 2023; and Itoh et al., Journal of Luminescence, 2009).", "With spin–orbit coupling a gap in r²SCAN+U is usually too narrow, so it needn't be nearer the real one than the gap without.", "r²SCAN+U can choose the wrong magnetic order, or give one to a crystal that really has none."], "structure": {"cell": {"a": 5.77, "b": 5.77, "c": 9.958, "beta": 125.14}, "sites": [["Sr", "4e", 0.2427, 0.0245, 0.7486], ["Ga", "2a", 0, 0, 0], ["U", "2d", 0.5, 0, 0.5], ["O", "4e", 0.1774, 0.2287, 0.4659], ["O", "4e", 0.2353, 0.7129, 0.4654], ["O", "4e", 0.3067, 0.0118, 0.2413]], "relaxed_in": "r²SCAN+U (U = 1 eV on uranium)", "starting_structure": "a calculated one from the Alexandria database"}, "values": {"mean_charges_e": {"Sr": 1.62, "Ga": 2.01, "U": 2.73, "O": -1.33}, "mean_basin_volumes_Å3": {"Sr": 16.3, "Ga": 7.1, "U": 14.7, "O": 13.5}}, "ground_state": {"method": "r²SCAN+U", "program": "our DFT code", "energy_above_hull_meV_per_atom": 9, "magnetic_order": "antiferromagnetic"}, "run_times": {"this_property": ["Our DFT code, r²SCAN+U single point with Bader charges (20 atoms, 150 k-points, spin-polarised): 50 s on 16 vCPUs (AMD EPYC)."]}}